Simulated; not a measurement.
{"formula": "MgPtPuO6", "space_group": "P-31c", "property": "effective masses", "method": {"name": "r²SCAN without spin–orbit coupling or phonons, as the bare bands' conductivity masses, averaged over each edge's carriers at 300 K", "program": "The DFT code and BoltzTraP2 26.3.1"}, "notes": ["A carrier's mass is the harmonic mean over directions.", "The distance to the next band is the least at one k-point, among the states within 0.1 eV of the edge.", "The moments are held in their order, which a real crystal may have lost at 300 K. Another order, even of nearly the same energy, can halve or double a heavy mass.", "Values are capped at 50 mₑ. A heavier mass is only rough, and the interpolation's noise can make it far too light.", "In reality an actinide's 5f bands are much changed by spin–orbit coupling and by correlation, which are left out, so the figures for any edge that is made of them are only a rough guide.", "Coordinates of k are in the reciprocal axes of the conventional cell.", "The remaining notes are on the crystal's structure and ground state.", "A partly filled 5f shell has several states in r²SCAN, and a calculation can end in one that is up to 0.1 eV per atom above the lowest, with another gap and another ranking of the magnetic orders.", "r²SCAN puts the filled 5f levels of plutonium too high and the empty ones too low, so the real gap may be much wider than r²SCAN's, as it was by 1.5 to 2 eV in our tests of three dioxides.", "The ground state's two gaps alone don't show whether spin–orbit coupling has inverted the bands.", "With spin–orbit coupling a gap in r²SCAN is usually too narrow, unless the bands are inverted, so it needn't be nearer the real one than the gap without.", "r²SCAN can choose the wrong magnetic order, or give one to a crystal that really has none."], "caution": "Some of these results are doubtful; see the notes after them.", "structure": {"cell": {"a": 5.202, "c": 9.153}, "sites": [["Mg", "2b", 0, 0, 0], ["Pt", "2c", "1/3", "2/3", 0.25], ["Pu", "2d", "2/3", "1/3", 0.25], ["O", "12i", 0.011, 0.3443, 0.1293]], "relaxed_in": "r²SCAN", "starting_structure": "a calculated one from the Alexandria database"}, "values": {"electron_mass_mₑ": 32, "electron_masses_by_direction_mₑ": {"in the ab plane": 22, "along c": "over 50"}, "electron_density_of_states_mass_mₑ": 30, "effective_density_of_conduction_states_at_300_K_per_cm3": 4.2e+21, "conduction_bottom_at": "L", "distance_to_the_next_conduction_band_of_its_spin_eV": 0.0, "hole_mass_mₑ": 20, "hole_masses_by_direction_mₑ": {"in the ab plane": 14, "along c": "over 50"}, "hole_density_of_states_mass_mₑ": 17, "effective_density_of_valence_states_at_300_K_per_cm3": 1.7e+21, "valence_top_at": "A", "distance_to_the_next_valence_band_of_its_spin_eV": 0.27}, "ground_state": {"method": "r²SCAN", "program": "dft", "energy_above_hull_meV_per_atom": 80, "magnetic_order": "antiferromagnetic"}, "notes_on_the_results": {"notes": ["Spin–orbit coupling, which is left out, takes much of r²SCAN's gap, so the real masses may be far from these, and even several times lighter.", "Electrons, whose edge lies at L: 21.6 mₑ in the ab plane and 1900 along c, with a harmonic mean of 32.2. Their density-of-states mass, with all bands and valleys, is 30.4 mₑ. At the edge's own wavevector, the next band of its spin lies 0.19 eV higher. Among the states within 0.1 eV of the edge, that vertical distance falls to zero.", "Holes, whose edge lies at A: 13.7 mₑ in the ab plane and 190 along c, with a harmonic mean of 19.8. Their density-of-states mass, with all bands and valleys, is 16.9 mₑ. At the edge's own wavevector, the next band of its spin lies 0.56 eV lower. Among the states within 0.1 eV of the edge, that vertical distance falls to about 0.27 eV.", "HSE06 puts the valence top near k = (0.16, −0.08, 0.41), so the holes' masses may differ from these.", "The gap of these bands, 0.81 eV, is well under HSE06's, 2.32, so their edges may be other states than the real ones, or have other shapes.", "The remaining notes are on the crystal's structure and ground state.", "The ground state's moments on plutonium are the spins alone, without the orbital moments that spin–orbit coupling brings. The real moments on plutonium, and their order, may be quite different, or they may vanish."], "on_the_method": {"known_error": "We have no test on magnets or on bands as narrow as its electrons' and holes', whose masses depend strongly on the functional, and whose real carriers often hop as small polarons."}}, "run_times": {"this_property": ["r²SCAN single point with band energies, 5 runs (18 atoms, 196 k-points, spin-polarised): from 50 s (bands at 40 k-points) to 3.0 min (bands at 320 k-points) on 16 vCPUs (Intel Xeon), summing to 8.6 min.", "BoltzTraP2, band interpolation and Boltzmann transport (18 atoms, 10 bands, 40 irreducible k-points): 8 s on 4 vCPUs (Intel Xeon).", "Together these used 2.3 vCPU-hours."]}}